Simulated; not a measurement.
{"material": "amorphous Al₇₂Si₁₈Y₁₀ oxide", "family": "silicate glasses and oxynitrides", "design": {"base": "Al", "second": "Si", "second_percent": 18, "third": "Y", "third_percent": 10, "fourth": null, "fourth_percent": 0, "nitrogen": 0}, "nominal_atomic_percent": {"Al": 27.8, "O": 61.39, "Si": 6.95, "Y": 3.86}, "method": "One cell of this glass, which learned potentials quenched from the melt and DFT then relaxed. One cell's values scatter about the glass's. Springs kept the hot anions from pairing. So fast a quench leaves more disorder than a real glass has, and the composition may really crystallise or unmix. VASP then calculated the cells in r²SCAN+rVV10 at one k-point, without spin. A cell counts as relaxed if no force is over 0.15 eV/Å. A learned potential proposes how the ions follow a strain or a field, and directions in which it slides are pinned. That can leave one cell's modulus a fifth too high. The moduli are Voigt's averages, an upper bound. Neighbours are counted within 1.32 times the cation's usual distance to its three nearest anions, and their means are over the cations. The mean bond length averages each kind of bond's median. The formation energy is from the elements' crystals and molecules, whose runs had their own cutoff and k-meshes, with no correction. The electrons' responses are plain r²SCAN's. The spectrum is of independent electrons on a finer mesh, with the empty bands raised by HSE06's shift. Tauc's line is fitted where α is 30,000 to 200,000 per cm, and no gap is given where it ends well below the cells' lowest transitions. The index is at 633 nm, from ε∞ in a finite field, with that spectrum's dispersion.", "check_against_measurements": {"summary": "Against measurements on dense films and bulk glasses of oxides and oxynitrides, this method's mean error, and its root-mean-square error in a change, were: density 1% low and 5% (45 cases); Young's modulus 18% low and 21% (29 cases); index 1% high and 3% (34 cases); dielectric constant κ 3% low and 37% (76 cases); Tauc gap 13% low and 23% (31 cases, and 1 with no value). Over amorphous materials of all sorts, they were 1% high and 2% for 50 bond lengths, and 1% high and 13% for 53 coordination numbers. No formation energy or thermal conductivity was compared.", "properties": {"density": {"bar": "met", "least_change_taken_as_resolved": "12%"}, "Young's modulus": {"bar": "missed, with an error in a change of 21% (23% among films), against a bar of 11% and 64% for predicting no change", "least_change_taken_as_resolved": "26%"}, "refractive index": {"bar": "missed, with an error in a change of 4.1% among films, against a bar of 3.5% and 19% for predicting no change", "least_change_taken_as_resolved": "7%"}, "dielectric constant κ": {"bar": "missed, with an error in a change of 37% (45% among films), against a bar of 15% and 90% for predicting no change", "least_change_taken_as_resolved": "45%"}, "Tauc gap": {"bar": "missed, with an error in a change of 23%, against a bar of 9% and 39% for predicting no change", "least_change_taken_as_resolved": "26%"}, "mean bond length": {"bar": "missed, with an error in a change of 2.7% among films, against a bar of 2% and 22% for predicting no change", "least_change_taken_as_resolved": "4%"}, "mean coordination number": {"bar": "missed, with an error in a change of 13% (15% among films), against a bar of 10% and 69% for predicting no change", "least_change_taken_as_resolved": "17%"}}}, "atoms_in_the_cell": {"Al": 28, "O": 62, "Si": 7, "Y": 4}, "density_g_per_cm3": 3.259, "youngs_modulus_gpa": 114.942, "mean_coordination": 4.667, "mean_bond_length_angstrom": 1.871, "formation_energy_ev_per_atom": -3.237, "static_dielectric_constant": 8.497, "refractive_index": 1.676, "tauc_gap_ev": 6.097, "bulk_modulus_gpa": 96.89, "shear_modulus_gpa": 44.131, "electronic_dielectric_constant": 2.765, "hse06_gap_between_levels_at_gamma_ev": 5.573, "failures": [], "structure_from_the_learned_potential": {"cubic_cell_side_angstrom": 10.56, "positions_angstrom": {"Al": [[8.779, 6.417, 6.532], [9.342, 9.864, 8.513], [0.595, 6.993, 5.428], [0.144, 2.467, 4.462], [4.473, 1.674, 2.336], [5.171, 1.829, 5.482], [3.203, 2.664, 7.875], [4.645, 5.959, 8.91], [7.33, 0.511, 1.217], [8.668, 8.063, 1.326], [3.496, 8.223, 0.168], [6.495, 5.955, 2.147], [0.428, 1.189, 7.659], [5.471, 9.156, 2.43], [7.371, 7.629, 4.06], [6.316, 8.863, 9.962], [8.894, 2.352, 9.658], [2.217, 5.693, 0.268], [9.339, 3.488, 6.612], [7.186, 5.858, 9.922], [3.33, 0.081, 8.892], [9.001, 4.975, 3.851], [0.214, 8.064, 3.061], [10.189, 5.07, 9.143], [6.841, 3.993, 7.523], [10.093, 0.875, 2.399], [0.638, 9.446, 0.483], [10.139, 10.16, 5.377]], "O": [[4.297, 1.653, 8.83], [5.092, 9.808, 8.972], [1.38, 6.855, 3.754], [2.743, 7.069, 1.264], [7.998, 4.82, 6.543], [5.873, 2.732, 6.817], [0.162, 8.641, 4.811], [8.83, 8.078, 3.098], [6.058, 4.804, 8.821], [7.575, 9.588, 8.47], [10.481, 4.154, 7.73], [6.441, 4.755, 0.719], [8.298, 0.665, 2.723], [9.683, 5.0, 2.252], [10.482, 2.062, 6.258], [7.581, 9.391, 0.669], [2.927, 0.914, 2.387], [7.474, 7.501, 5.867], [10.423, 7.987, 1.251], [1.507, 4.392, 1.181], [6.662, 9.449, 3.848], [3.16, 4.437, 7.796], [10.434, 8.949, 9.483], [4.923, 0.172, 6.225], [1.014, 6.044, 9.6], [8.653, 5.868, 9.014], [1.645, 3.309, 4.275], [2.406, 9.592, 10.223], [3.413, 7.255, 9.241], [2.588, 10.362, 4.81], [7.575, 6.796, 0.885], [6.525, 1.506, 4.438], [3.907, 5.033, 10.377], [4.333, 2.584, 3.93], [5.85, 7.441, 2.97], [9.733, 6.03, 5.03], [3.769, 9.052, 2.941], [10.203, 0.264, 0.837], [3.393, 2.404, 6.113], [8.088, 2.827, 8.113], [6.136, 7.234, 9.185], [3.559, 4.887, 5.105], [0.085, 0.727, 4.066], [7.486, 1.581, 10.414], [10.232, 7.246, 7.085], [9.731, 1.036, 8.883], [1.97, 1.458, 8.37], [4.22, 8.342, 5.522], [2.861, 9.644, 7.412], [5.69, 0.408, 1.935], [10.532, 10.089, 7.106], [2.073, 6.573, 6.436], [7.445, 5.741, 3.616], [10.461, 2.579, 2.387], [9.841, 3.66, 10.478], [9.264, 3.459, 4.73], [4.733, 5.206, 2.345], [5.102, 8.62, 0.723], [8.432, 10.492, 5.392], [4.674, 6.282, 7.106], [4.635, 2.797, 1.075], [1.255, 9.503, 2.48]], "Si": [[7.474, 0.277, 4.167], [3.592, 9.764, 5.945], [3.122, 3.311, 4.771], [2.58, 10.14, 3.17], [3.31, 5.551, 6.608], [0.005, 3.924, 1.465], [4.864, 4.341, 0.96]], "Y": [[1.372, 7.888, 8.29], [6.332, 1.097, 8.376], [3.508, 6.814, 3.386], [5.833, 8.259, 7.063]]}}, "structure_relaxed_by_dft": {"cubic_cell_side_angstrom": 10.543, "positions_angstrom": {"Al": [[8.762, 6.419, 6.503], [9.326, 9.835, 8.486], [0.599, 6.983, 5.418], [0.134, 2.46, 4.447], [4.461, 1.668, 2.331], [5.168, 1.831, 5.474], [3.193, 2.665, 7.879], [4.645, 5.953, 8.893], [7.322, 0.513, 1.219], [8.649, 8.048, 1.318], [3.494, 8.215, 0.163], [6.474, 5.939, 2.152], [0.429, 1.186, 7.644], [5.454, 9.143, 2.423], [7.347, 7.62, 4.053], [6.31, 8.851, 9.94], [8.886, 2.337, 9.648], [2.222, 5.684, 0.273], [9.33, 3.484, 6.6], [7.176, 5.842, 9.918], [3.324, 0.088, 8.881], [8.984, 4.967, 3.838], [0.204, 8.044, 3.05], [10.187, 5.055, 9.129], [6.837, 3.99, 7.515], [10.087, 0.859, 2.395], [0.634, 9.433, 0.48], [10.126, 10.139, 5.371]], "O": [[4.296, 1.654, 8.818], [5.077, 9.798, 8.961], [1.374, 6.837, 3.738], [2.742, 7.064, 1.26], [7.997, 4.821, 6.542], [5.878, 2.729, 6.802], [0.165, 8.624, 4.798], [8.806, 8.071, 3.091], [6.053, 4.797, 8.812], [7.555, 9.566, 8.455], [10.485, 4.148, 7.711], [6.436, 4.732, 0.727], [8.293, 0.654, 2.721], [9.672, 4.988, 2.241], [10.466, 2.056, 6.243], [7.571, 9.378, 0.661], [2.903, 0.93, 2.384], [7.456, 7.498, 5.855], [10.402, 7.967, 1.242], [1.526, 4.37, 1.18], [6.643, 9.434, 3.839], [3.155, 4.438, 7.791], [10.416, 8.93, 9.466], [4.917, 0.167, 6.196], [1.019, 6.03, 9.591], [8.65, 5.84, 9.033], [1.629, 3.315, 4.281], [2.399, 9.58, 10.211], [3.418, 7.253, 9.217], [2.563, 10.351, 4.802], [7.545, 6.787, 0.895], [6.514, 1.512, 4.419], [3.906, 5.035, 10.358], [4.319, 2.574, 3.923], [5.83, 7.429, 2.97], [9.719, 6.023, 5.012], [3.754, 9.05, 2.932], [10.182, 0.274, 0.821], [3.392, 2.403, 6.115], [8.087, 2.828, 8.105], [6.131, 7.218, 9.177], [3.556, 4.878, 5.1], [0.081, 0.721, 4.064], [7.473, 1.588, 10.407], [10.207, 7.244, 7.074], [9.706, 1.025, 8.855], [1.969, 1.448, 8.364], [4.2, 8.32, 5.499], [2.858, 9.629, 7.401], [5.677, 0.404, 1.931], [10.528, 10.068, 7.093], [2.068, 6.567, 6.426], [7.429, 5.731, 3.619], [10.449, 2.566, 2.391], [9.85, 3.636, 10.458], [9.243, 3.456, 4.721], [4.719, 5.191, 2.346], [5.098, 8.607, 0.72], [8.418, 10.471, 5.391], [4.678, 6.277, 7.088], [4.615, 2.781, 1.061], [1.233, 9.496, 2.466]], "Si": [[7.463, 0.277, 4.159], [3.576, 9.747, 5.929], [3.11, 3.302, 4.77], [2.56, 10.132, 3.159], [3.308, 5.548, 6.598], [0.018, 3.908, 1.462], [4.854, 4.325, 0.958]], "Y": [[1.376, 7.874, 8.278], [6.326, 1.096, 8.367], [3.502, 6.807, 3.393], [5.816, 8.263, 7.051]]}}, "run_times": ["melt and quench on the learned potential PET-MAD-S 1.6 (with VASP's single points, to correct its pressure), 6 runs (101 atoms): 6,396 to 10,352 s each on 4 vCPUs (AMD EPYC).", "r²SCAN+rVV10 relaxation in VASP, 6 runs (101 atoms): 193 to 562 s each on 16 vCPUs (AMD EPYC, Intel Xeon).", "r²SCAN response to a field in VASP, 4 runs (101 atoms): 478 to 968 s each on 16 vCPUs (AMD EPYC, Intel Xeon).", "r²SCAN+rVV10 force constants in VASP, 4 runs (101 atoms): 364 to 663 s each on 16 vCPUs (AMD EPYC).", "r²SCAN+rVV10 elastic constants in VASP, 6 runs (101 atoms): 318 to 957 s each on 16 vCPUs (AMD EPYC, Intel Xeon).", "HSE06 levels in VASP, 4 runs (101 atoms): 87 to 230 s each on 16 vCPUs (AMD EPYC, Intel Xeon).", "r²SCAN optical spectrum in VASP, 4 runs (101 atoms): 315 to 753 s each on 16 vCPUs (AMD EPYC)."]}